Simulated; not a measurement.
{"formula": "WPO5", "space_group": "P2_12_12_1", "property": "lattice thermal conductivity", "of": {"temperature_K": 300}, "method": {"name": "the phonons' Boltzmann equation with three-phonon, four-phonon and isotope scattering but none by spins, and wave-like tunnelling between branches, on forces from r²SCAN+U", "program": "The DFT code, phono3py 4.13 and FourPhonon 1.3, with our own scripts for the force constants", "known_error": "Our test against measurement left out runs that failed such a check."}, "notes": ["The forces are those of the ferromagnetic state that was calculated, at 0 K. Heat that the spins carry is left out, and so is their scattering of phonons. That scattering would lower the lattice's part, above all where the spins are disordered. In our test at 300 K, MnF₂, MnO and MnTe, and NiO and Fe₂O₃ with a U, came out at 0.7 to 1.4 times their measured conductivities, but Cr₂O₃ at 3.4 times.", "An element's sites are numbered in the order in which the structure lists them.", "Wavevectors q are in the reciprocal axes of the conventional cell.", "The values leave out spin–orbit coupling.", "The remaining notes are on the crystal's structure and ground state.", "A real form can lie above another if it is made at high pressure or temperature. DFT can also misrank two forms, as r²SCAN puts rutile above anatase, and hcp Co above bcc.", "The gap in r²SCAN+U may be too narrow, but a U on Mo or W can also open a gap in a crystal that is really a metal.", "The magnetic orders were compared without spin–orbit coupling, which is strong on W, and can change which is lowest.", "r²SCAN+U can choose the wrong magnetic order, or give one to a crystal that really has none.", "A U can give moments to a compound with one d electron that really has none, as it does the metal SrVO₃, and VO₂, whose ions really pair.", "With a U, an order of the d orbitals can distort a crystal far more than it really does."], "caution": "Some of these results are doubtful; see the notes after them.", "structure": {"cell": {"a": 5.285, "b": 12.313, "c": 13.058}, "sites": [["W", "4a", 0.2437, 0.1003, 0.3998], ["W", "4a", 0.2467, 0.4016, 0.4044], ["P", "4a", 0.2261, 0.3684, 0.7699], ["P", "4a", 0.2326, 0.1313, 0.7698], ["O", "4a", 0.0263, 0.0784, 0.5182], ["O", "4a", 0.027, 0.4207, 0.5109], ["O", "4a", 0.0289, 0.6194, 0.7763], ["O", "4a", 0.042, 0.8795, 0.7697], ["O", "4a", 0.0561, 0.881, 0.1931], ["O", "4a", 0.0774, 0.6192, 0.1875], ["O", "4a", 0.2281, 0.5583, 0.3618], ["O", "4a", 0.2325, 0.942, 0.3624], ["O", "4a", 0.248, 0.7501, 0.3184], ["O", "4a", 0.2493, 0.2505, 0.4188]], "relaxed_in": "r²SCAN+U (U = 3 eV on W)", "starting_structure": "a measured one from the Crystallography Open Database"}, "values": {"conductivity_W_per_m_K": null}, "ground_state": {"method": "r²SCAN+U", "program": "dft", "energy_above_hull_meV_per_atom": 18, "magnetic_order": "ferromagnetic", "kind_of_order_is_decided_in_this_method": false}, "notes_on_the_results": {"notes": ["Those differ slightly, which adds to the error of any difference between the runs, and can by itself fail a check.", "The conductivity isn't settled, since the fitted force constants miss the cubic forces by 27.5%, where the limit is 25%. That is a failure of the fit, which in a magnet or a metal can come of the electrons changing their state as the atoms move.", "The solution itself came to 3.38 W/(m K), as a mean over directions. That and the figures below may be far off, and count as no values. The force constants were fitted to the forces in 66 randomly displaced supercells, with Born charges found by perturbation theory with PBEsol+U, on the crystal as relaxed in that, with a U of 6.2 eV on W.", "By direction, the solution came to 4.56 W/(m K) along a, 3.21 along b and 2.37 along c.", "The heat capacity is 1.83 MJ/(m³ K). In displacements as large as classical thermal motion's, the cubic forces are 14% of the harmonic ones. The strongest bonds set that figure, which says little of a loosely held atom. Over all the modes, most of which carry little heat, the phonons' widths are on average 2.0% of their frequencies. Four-phonon collisions make 9% of the scattering of those that carry the heat.", "Half of the heat is carried by phonons below 52 cm⁻¹, and nine tenths below 109, in a spectrum that reaches 1230 and whose widest gap runs from 775 to 938. Half is carried by free paths of over 37 nm, in modes that hold 0.79% of the heat capacity. Half is carried by phonons that are faster than 2.7 km/s, and half by those that live longer than 12 ps. These medians follow whichever modes still carry the heat, so more scattering can raise them.", "By frequency, 41% of the heat is carried below 40 cm⁻¹, and from there, in steps of 20 cm⁻¹, the shares are 19, 20, 8, 2, 1, 1, 1 and 1%, with 4% above 200. By branch, counted from the lowest at each wavevector, the first 6 carry 26, 24, 10, 9, 10 and 3%, and the other 162 together 18%.", "These are the 8 modes with the largest shares of the heat on this mesh of 81 wavevectors, each with its number of equivalent wavevectors, its frequency, speed and lifetime, and their joint share: branch 2 at q = (0, 1/3, 0), ×2, 29 cm⁻¹, 3.0 km/s, 46 ps, 3.7%; branch 2 at q = (1/9, 0, 0), ×2, 24 cm⁻¹, 3.6 km/s, 44 ps, 3.4%; branch 1 at q = (1/9, 1/3, 1/3), ×8, 38 cm⁻¹, 2.5 km/s, 22 ps, 3.4%; branch 1 at q = (1/9, 1/3, 0), ×4, 35 cm⁻¹, 3.4 km/s, 22 ps, 3.3%; branch 2 at q = (1/9, 0, 1/3), ×4, 32 cm⁻¹, 2.6 km/s, 37 ps, 3.2%; branch 1 at q = (1/9, 0, 1/3), ×4, 29 cm⁻¹, 2.6 km/s, 35 ps, 3.1%; branch 1 at q = (0, 0, 1/3), ×2, 22 cm⁻¹, 2.8 km/s, 43 ps, 2.8%; branch 1 at q = (0, 1/3, 0), ×2, 23 cm⁻¹, 2.9 km/s, 38 ps, 2.8%. The modes nearest Γ also stand for the longer waves that the mesh misses, so their shares, and those of the lowest frequencies, depend on the mesh.", "It would be 10% higher without four-phonon scattering, 1% higher with one isotope of each element, and 1% lower by relaxation times, which treat every collision as resisting the flow. Tunnelling between modes gives 12% of it, or 0.40 W/(m K), which is left out of the shares of the heat above. Our own correction for the longest sound waves, which phono3py's mesh samples poorly, gives 17% of the conductivity. In grains of 100 nm, whose walls scatter every phonon, it is 2.38 W/(m K), or 70% as much. That includes 0.40 W/(m K) of tunnelling, which was calculated again with the walls' scattering added to the modes' widths. Of the heat in those grains, tunnelling aside, half is carried below 63 cm⁻¹ and nine tenths below 154, and the lowest three branches carry 49%. With tunnelling, the conductivity within such a grain is 3.31 W/(m K) along a, 2.28 along b and 1.53 along c. Tunnelling isn't calculated again for the mean values without four-phonon scattering and with one isotope of each element, but is held at 0.40 W/(m K).", "By the fitted force constants, the lowest optical mode at Γ is 51 cm⁻¹, with 65% of its kinetic energy on W (35% on W1 and 30% on W2), 25% on O and 10% on P; and the lowest mode of the waves that double the cell, at q = (0, 0, 1/2), is 34 cm⁻¹, moving the atoms mostly along b, with 65% of its kinetic energy on W (34% on W1 and 31% on W2), 25% on O and 10% on P. Under 40 cm⁻¹ the fit can be off by tens of cm⁻¹, and can hide a weak instability. A mode can be low because its atoms are heavy, so these shares needn't show which atom is held most loosely.", "A separate calculation of its harmonic spectrum, by frozen waves, found no imaginary mode at its own wavevectors.", "The remaining notes are on the crystal's structure and ground state.", "The crystal's relaxation began in space group Pnma with 56 atoms in the primitive cell, and didn't keep that symmetry.", "The crystal lies 18 meV per atom above another structure of this formula, one from the Materials Project in space group P2_12_12_1 too but with its atoms arranged differently.", "The magnetic order is undecided, since the lowest states are too close to rank with confidence."]}, "run_times": {"this_property": ["Drawing of randomly displaced supercells: 9 s on 4 vCPUs (AMD EPYC).", "r²SCAN+U single point, 71 runs (spin-polarised): from 56 s (168 atoms, 4 k-points) to 25 min (280 atoms, 2×2×2 k-mesh) on 16 vCPUs, summing to 5.4 h.", "r²SCAN+U single point, with its SCF unconverged (168 atoms, 3 k-points, spin-polarised): 44 min on 16 vCPUs (Intel Xeon).", "r²SCAN+U single point (168 atoms, 3 k-points, spin-polarised): 51 min on 32 vCPUs (Intel Xeon).", "r²SCAN+U single point, 2 runs (3 k-points, spin-polarised): 24 min (168 atoms) and 74 min (224 atoms) on 16 vCPUs (Intel Xeon).", "PBEsol+U single point, 2 runs (56 atoms, 12 k-points, spin-polarised): 1.7 min each on 4 vCPUs (Intel Xeon).", "PBEsol+U single point (56 atoms, 40 k-points, spin-polarised): 34 s on 16 vCPUs (AMD EPYC).", "PBEsol+U search for the lowest filling of the orbitals (56 atoms, 4 k-points, spin-polarised, light settings): 6.6 min on 16 vCPUs (Intel Xeon).", "PBEsol+U relaxation (56 atoms, 12 k-points, spin-polarised, 16 steps): 80 s on 16 vCPUs (AMD EPYC).", "PBEsol+U single point with band energies, 3 runs (56 atoms, 40 k-points, spin-polarised): from 30 s (bands at 8 k-points) to 2.9 min (bands at 26 k-points) on 16 vCPUs, summing to 4.8 min.", "PBEsol+U DFPT permittivity and Born charges with their ground state (56 atoms, 20 k-points, further k-points of its own for the field's response, spin-polarised): 6.1 min on 16 vCPUs (Intel Xeon).", "phono3py and FourPhonon, phonon Boltzmann transport with three-phonon scattering and randomly sampled four-phonon processes, after a fit of force constants to given forces (56 atoms, 81 three-phonon q-points): 23 min on 32 vCPUs (AMD EPYC).", "Together these used 169 vCPU-hours."]}}